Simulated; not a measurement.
{"formula": "Ca2Ir3PdSi4", "space_group": "P-4m2", "property": "optical response and colour of a metal", "method": {"name": "r²SCAN", "program": "dft", "known_error": "In our tests on 21 metals, its reflectance near 633 nm missed the measured one by 4 percentage points in the median, but by 19 to 28 in copper, TiN and AuAl₂, and in an earlier test by 38 in VN."}, "notes": ["The spectrum is that of independent particles, without local fields or spin–orbit coupling. The free electrons' damping isn't calculated, but taken as 0.1 eV. The transitions between bands are smeared by 0.1 eV, and their lifetimes, which would smooth peaks and dips, are left out.", "A reflectance is a flat surface's at normal incidence, and the colour is that of its mirror reflection in daylight. They and ε are means over polarisations. The film is free-standing and has that mean ε, and the sunlight is AM1.5G. The sphere is far smaller than the wavelength, and a value for a range is a mean over photon energy.", "The lowest plasmon is taken as the first energy at which ε₁ rises through zero with an ε₂ under 2, or under 5 if that zero is sharp. The strongest peak of energy loss can lie far higher. Over 8 eV ε₁ often grazes zero, so the plasmon can be many eV wide, and another zero could have counted. Its energy hasn't been tested against measurement."], "values": {"unscreened_plasma_energy_of_free_electrons_eV": 4.0, "least_unscreened_plasma_energy_over_polarisations_eV": 2.47, "polarisation_of_plasmon_and_onset": "across c", "lowest_plasmon_eV": 18.51, "interband_onset_eV": null, "reflectance_percent": {"450 nm": 47, "550 nm": 60, "633 nm": 66, "650 nm": 67}, "permittivity_at_633_nm": {"ε1": -11, "ε2": 14}, "interband_ε2": {"0.5 eV": 68, "0.75 eV": 60, "1 eV": 49, "1.25 eV": 41, "1.5 eV": 27, "2 eV": 13, "3 eV": 8.7, "5 eV": 5.4}, "plasmonic_quality_−ε1/ε2_at_633_nm": 0.8, "colour_CIELAB": {"L*": 82, "a*": 2, "b*": 12, "C*": 12}, "sunlight_absorbed_by_an_opaque_piece_percent": 35, "daylight_through_a_10_nm_film_percent": 36, "width_of_hyperbolic_range_eV": 0.0, "absorption_of_a_small_sphere_in_water_um2_per_um3": {"400 to 700 nm": 24, "700 to 1350 nm": 4.3}, "mean_interband_ε2_from_800_to_2500_nm": 49}, "structure": {"cell": {"a": 4.117, "c": 9.951}, "sites": [["Ca", "2g", 0, 0.5, 0.2552], ["Ir", "1a", 0, 0, 0], ["Ir", "2g", 0, 0.5, 0.6281], ["Pd", "1b", 0.5, 0.5, 0], ["Si", "1c", 0.5, 0.5, 0.5], ["Si", "1d", 0, 0, 0.5], ["Si", "2g", 0, 0.5, 0.8683]], "relaxed_in": "r²SCAN", "starting_structure": "a calculated one from the Alexandria database"}, "ground_state": {"method": "r²SCAN", "program": "dft", "energy_above_hull_meV_per_atom": 63, "magnetic_order": "none"}, "notes_on_the_results": {"notes": ["The free electrons' plasma energy is 4.00 eV (4.6 across c and 2.5 along c). The plasmon is given for light polarised across c, where the crystal conducts best. That polarisation's ε₁ first rises through zero at 3.43 eV, but with an ε₂ of 6.7 that is too damped to count as a plasmon. The lowest zero that is sharp, or has little loss, is the plasmon at 18.51 eV.", "For light polarised across c, the ε₂ of the transitions between bands is already over 1 at 0.3 eV, the lowest energy that is looked at, so no onset is given. A clear window, in which it stays under 1 just above the plasmon, is looked for only where the plasmon lies under 5 eV.", "At 633 nm, by axis, ε is −6.9 + 14i across c and −20 + 15i along c. Depending on the polarisation, it reflects 60% across c and 78% along c, a contrast of 19 points by the unrounded values.", "The absorption of a small sphere of it in water has no strong, clear peak between 0.5 and 5 eV, but rises to 51 μm² per μm³ by 5 eV. The sphere's plasmon needs ε₁ near −3.5 and a small ε₂.", "From 0.3 eV, the lowest energy that is looked at, to 0.91 eV, ε₁ is negative for one polarisation and positive for another, and that is the widest of several such stretches. But to count as hyperbolic it has to be larger in size than ε₂ in both, and no such range is 0.05 eV wide. Within that stretch it comes nearest at 0.56 eV, where ε is −41 + 68i across c and 33 + 90i along c."]}, "run_times": {"this_property": ["r²SCAN single point with independent-particle optics (10 atoms, 384 k-points, 192-point k-mesh for the optics, 138 bands, k·p interpolation between the k-points): 80 s on 4 vCPUs (AMD EPYC)."]}}